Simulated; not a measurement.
{"fragment": "Al", "formula": "Al", "face": "Al₃Sc(111)", "about": "Part of a network of reactions for the thermal atomic layer deposition of Al3Sc on itself. The slab was cut from the crystal at rev-vdW-DF2's lattice (a = 4.094 Å), and is 7.3 Å thick, with its lowest 50% of atoms held and Al and Sc outermost. In rev-vdW-DF2 it had the lowest surface energy of 9 endings of 5 low-index faces that aren't polar, each in its smallest cell, at chemical potentials midway between those of the film's equilibria with its two neighbouring solids. In rev-vdW-DF2's tests of this slab with Cl, CO and an adatom, a finer k-mesh than the energies' moved an energy of adsorption by up to 0.03 eV (2.3%), a wider cell (where the site was the same) by 0.04 eV (2.8%), and more held layers by 0.11 eV (7.6%), where the percentages are of those energies' mean size.", "method": "Plane-wave PAW DFT. rev-vdW-DF2 made the structures and vibrations, from starts that learned potentials proposed, and r²SCAN+rVV10, optB88-vdW and RPBE are single points on those structures. optB88-vdW is close kin to rev-vdW-DF2, so their agreement shows little, and RPBE has no dispersion, so it binds large fragments too weakly. A star marks what is adsorbed. Each fragment is alone in its cell on a clean face, where a film that grows is crowded and rough. Energies are electronic, with no zero-point energy unless they say so. The slab is Al48Sc16, with its lowest 32 atoms held, in a cell of 1.16 nm² by 22.5 Å, with a dipole correction. Its k-mesh is 2×2 shifted for structures and 3×3 shifted for energies, which are extrapolated from a Gaussian smearing of 0.2 eV. Each energy had a search for lower electronic states. rev-vdW-DF2's also tested for a magnet, and the other methods have spin only where it found one. Free molecules and solids were relaxed in rev-vdW-DF2 too, in cells and meshes of their own, and each method has one cutoff for them and the slab. Atoms count as bonded within 1.22 times the sum of their covalent radii plus 0.1 Å, and hollows of different stacking aren't told apart. Wavenumbers are with the slab held still, so by the reduced mass the stretch of a bond to one of its atoms is too low, by up to about half where that atom is much the lighter.", "search": "The learned potential PET-MAD relaxed 32 starts, which were made by docking it at random sites. Another learned potential relaxed 48 more starts. DFT relaxed 2 of the proposed structures.", "known_errors": ["Against 9 binding energies of H, O and small molecules on Ru, Rh and Ir, derived from measurements, the mean absolute error was 0.33 eV (29% of the mean size) in rev-vdW-DF2, 0.49 (43%) in r²SCAN+rVV10, 0.33 (29%) in optB88-vdW and 0.29 (25%) in RPBE. In rev-vdW-DF2, all of them were too strong. RPBE's error is mostly that of NH₃ and two alkanes, which it binds too weakly or not at all. In rev-vdW-DF2, 7 differences between them of over 0.2 eV (0.61 on average) were 25% off, and 100% had the right sign. So rev-vdW-DF2 missed our pass mark (0.2 eV and 25%, with differences under 50% off and 85% right in sign). Trends between faces are barely tested. No measured case had a halogen, a precursor or a large ligand, or was on Mo or a compound.", "A random 75 early fragments were searched again, about three times as hard and from another seed. In rev-vdW-DF2 that found a state over 0.1 eV lower (3% of a mean formation energy) in 6 of them, by at most 0.8 eV. The larger ones among them had had about 50 to 65 starts on PET-MAD, where later ones have 112."], "formation_energy_eV": {"reaction": "Al(solid) → Al*", "rev-vdW-DF2": 0.05, "r²SCAN+rVV10": 0.04, "optB88-vdW": -0.02, "RPBE": 0.1, "range": "0.12 eV, of values near zero (0.07 eV without RPBE)", "signs": "too near zero to tell"}, "in_rev-vdW-DF2": {"bonded": "Al to 3 Al", "bonds_to_the_slab_Å": {"Al1–Al(s)": [2.6, 2.6, 2.61]}, "bader_charge_e": 0.05, "work_function_eV": {"clean": 4.43, "with_it": 4.37}, "largest_move_of_a_slab_atom_Å": 0.25, "wavenumbers_cm-1": "177 180 213", "poses_and_their_eV_above_it_on_the_structures_mesh": [["Al to 3 Al", 0.0], ["Al to 3 Al", 0.31]], "structure_Å": "Al1 0.00 0.00 1.64; Al(s) -0.02 -1.91 -0.13; Al(s) -1.68 0.97 -0.11; Al(s) 1.64 0.98 -0.12"}, "run_times": ["a search for a fragment's poses with the learned potential PET-MAD (65 atoms): 46 s on 16 vCPUs (AMD EPYC).", "relaxations with a learned potential, and not DFT (65 atoms): 5 s on one shared H100.", "rev-vdW-DF2 relaxation of a slab, 3 runs (64 to 65 atoms): 17 to 43 s each on 16 vCPUs (AMD EPYC).", "rev-vdW-DF2 single point on a slab, with a search for lower electronic states, 3 runs (64 to 65 atoms): 12 to 159 s each on 16 vCPUs (AMD EPYC).", "r²SCAN+rVV10 single point on a slab, with a search for lower electronic states, 2 runs (64 to 65 atoms): 69 to 72 s each on 16 vCPUs (AMD EPYC).", "optB88-vdW single point on a slab, with a search for lower electronic states, 2 runs (64 to 65 atoms): 29 to 35 s each on 16 vCPUs (AMD EPYC).", "RPBE single point on a slab, with a search for lower electronic states, 2 runs (64 to 65 atoms): 18 to 25 s each on 16 vCPUs (AMD EPYC).", "rev-vdW-DF2 force constants of an adsorbate by finite differences in the DFT code (65 atoms): 60 s on 16 vCPUs (AMD EPYC)."]}